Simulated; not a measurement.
{"formula": "CaSn2O5", "space_group": "Cmcm", "property": "spin–orbit splittings at the band edges", "method": {"name": "r²SCAN with spin–orbit coupling", "program": "dft", "known_error": "In our tests on 11 semiconductors with no atom heavier than tellurium, r²SCAN's split-off energies were typically 5% under the measured ones (in Carrier and Wei, arXiv:cond-mat/0403409), while its gaps are usually too narrow, and its spin splittings have had only one test against measurement (Sakano et al., arXiv:1205.3005)."}, "notes": ["The bands, and so the gap, were made self-consistent with spin–orbit coupling, with no atom moved.", "The crystal has an inversion, which with time reversal keeps every level twofold, so no band's spins are split.", "Coordinates of k are in the reciprocal axes of the conventional cell.", "The remaining notes are on the crystal's structure and ground state.", "The gap of an oxide of Zn, Cd, In or tetravalent Sn in r²SCAN is often half the real one."], "values": {"r²SCAN_gap_without_the_coupling_eV": 2.28, "r²SCAN_gap_with_the_coupling_eV": 2.28, "valence_top_at": "near k = (0.53, 0, 0)", "conduction_bottom_at": "Γ", "valence_spin_splitting_meV": 0, "valence_spin_splitting_coefficient_α_eV_Å": 0, "conduction_spin_splitting_meV": 0, "conduction_spin_splitting_coefficient_α_eV_Å": 0}, "structure": {"cell": {"a": 3.946, "b": 10.77, "c": 10.73}, "sites": [["Ca", "4c", 0, 0.1931, 0.25], ["Sn", "8f", 0, 0.1321, 0.5629], ["O", "4c", 0, 0.8034, 0.25], ["O", "8f", 0, 0.0475, 0.1088], ["O", "8f", 0, 0.3068, 0.0524]], "relaxed_in": "r²SCAN", "starting_structure": "a calculated one from the Alexandria database"}, "ground_state": {"method": "r²SCAN", "program": "dft", "energy_above_hull_meV_per_atom": 98, "magnetic_order": "none"}, "notes_on_the_results": {"notes": ["Without the coupling, neither edge is a threefold level that lies clear of the other bands, so no split-off energy is given.", "The remaining notes are on the crystal's structure and ground state.", "Another structure of this formula, one built by analogy in space group P-1, lies 29 meV per atom below the crystal."]}, "run_times": {"this_property": ["r²SCAN+SOC single point with band energies (16 atoms, 48 k-points, with a search for the band edges over many further k-points): 15 s on 16 vCPUs (AMD EPYC)."]}}